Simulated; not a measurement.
{"formula": "C12H12CoN10O10S2", "space_group": "P-1", "property": "effective masses", "method": {"name": "r²SCAN+rVV10 without spin–orbit coupling or phonons, as the bare bands' conductivity masses, averaged over each edge's carriers at 300 K", "program": "The DFT code and BoltzTraP2 26.3.1", "known_error": "We have no test on magnets or on bands as narrow as its electrons' and holes', whose masses depend strongly on the functional, and whose real carriers often hop as small polarons."}, "notes": ["A carrier's mass is the harmonic mean over directions.", "The distance to the next band is the least at one k-point, among the states within 0.1 eV of the edge.", "A density-of-states mass is that of one band with both spins which would hold as many carriers.", "The moments are held in their order, which a real crystal may have lost at 300 K. Another order, even of nearly the same energy, can halve or double a heavy mass.", "Values are capped at 50 mₑ. A heavier mass is only rough, and the interpolation's noise can make it far too light.", "Coordinates of k are in the reciprocal axes of the conventional cell.", "The remaining notes are on the crystal's structure and ground state.", "Without a U, the gap in r²SCAN+rVV10 of a compound with moments on an open d shell can be several times too narrow.", "r²SCAN+rVV10 can choose the wrong magnetic order, or give one to a crystal that really has none."], "caution": "Some of these results are doubtful; see the notes after them.", "structure": {"cell": {"a": 6.45, "b": 8.771, "c": 9.958, "alpha": 64.41, "beta": 77.28, "gamma": 82.79}, "sites": [["Co", "1a", 0, 0, 0], ["C", "2i", 0.0353, 0.3641, 0.7299], ["C", "2i", 0.1626, 0.4987, 0.658], ["C", "2i", 0.1609, 0.9999, 0.6726], ["C", "2i", 0.2699, 0.3149, 0.8716], ["C", "2i", 0.2644, 0.783, 0.8589], ["C", "2i", 0.283, 0.9033, 0.6075], ["O", "2i", 0.2784, 0.9166, 0.0911], ["O", "2i", 0.3209, 0.0757, 0.2014], ["O", "2i", 0.3533, 0.8027, 0.317], ["O", "2i", 0.3892, 0.3489, 0.4329], ["O", "2i", 0.4003, 0.4737, 0.1529], ["N", "2i", 0.1044, 0.2508, 0.8614], ["N", "2i", 0.15, 0.9239, 0.828], ["N", "2i", 0.3183, 0.9334, 0.205], ["N", "2i", 0.3124, 0.4666, 0.749], ["N", "2i", 0.3505, 0.7649, 0.728], ["H", "2i", 0.1033, 0.6596, 0.3012], ["H", "2i", 0.0826, 0.1203, 0.6174], ["H", "2i", 0.1679, 0.6103, 0.553], ["H", "2i", 0.2934, 0.6933, 0.9687], ["H", "2i", 0.3296, 0.9154, 0.4924], ["H", "2i", 0.3615, 0.2589, 0.961], ["S", "2i", 0.5002, 0.599, 0.7186]], "relaxed_in": "r²SCAN+rVV10", "starting_structure": "a measured one from the Crystallography Open Database"}, "values": {"electron_mass_mₑ": 13, "electron_masses_by_direction_mₑ": {"at 5° from b": 5.4, "at 12° from a": 23, "normal to the ab plane": "over 50"}, "electron_density_of_states_mass_mₑ": 6.5, "effective_density_of_conduction_states_at_300_K_per_cm3": 4.1e+20, "conduction_bottom_at": "zone-boundary point k = (0.5, 0, 0)", "distance_to_the_next_conduction_band_of_its_spin_eV": 0.78, "distance_to_the_conduction_bottom_of_the_other_spin_eV": 1.03, "hole_mass_mₑ": "over 50", "hole_masses_by_direction_mₑ": {"at 6° from b": 33, "at 10° from the normal to the bc plane": "over 50", "at 3° from the normal to the ab plane": "over 50"}, "hole_density_of_states_mass_mₑ": 10, "effective_density_of_valence_states_at_300_K_per_cm3": 8.1e+20, "valence_top_at": "zone-boundary point k = (0.5, 0.5, 0)", "distance_to_the_next_valence_band_of_its_spin_eV": 0.09, "distance_to_the_valence_top_of_the_other_spin_eV": 0.27}, "ground_state": {"method": "r²SCAN+rVV10", "program": "dft", "energy_above_hull_meV_per_atom": 451, "magnetic_order": "ferromagnetic", "kind_of_order_is_decided_in_this_method": false}, "notes_on_the_results": {"notes": ["Electrons, whose edge lies at the zone-boundary point k = (0.5, 0, 0): 5.43 mₑ at 5° from b, 23.3 at 12° from a and 1200 normal to the ab plane, with a harmonic mean of 13.2. Their density-of-states mass, that of one band with both spins which would hold as many carriers as all their valleys do, is 6.48 mₑ. At the edge's own wavevector, the next band of its spin lies 0.92 eV higher. Among the states within 0.1 eV of the edge, that vertical distance falls to about 0.78 eV. The other spin's edge lies about 1.03 eV higher.", "Holes, whose edge lies at the zone-boundary point k = (0.5, 0.5, 0): 33.3 mₑ at 6° from b, 72 at 10° from the normal to the bc plane and 910 at 3° from the normal to the ab plane, with a harmonic mean of 67. Their density-of-states mass, that of one band with both spins which would hold as many carriers as all their valleys do, is 10.1 mₑ. At the edge's own wavevector, the next band of its spin lies 0.16 eV lower. Among the states within 0.1 eV of the edge, that vertical distance falls to about 0.09 eV. The other spin's edge lies about 0.27 eV lower.", "HSE06 puts the conduction bottom at zone-boundary point k = (0.5, 0, 0.5), so the electrons' masses may differ from these.", "The gap of these bands, 1.65 eV, is well under HSE06's, 4.24, but HSE06 can overstate the gaps of such compounds, so either may be the nearer.", "The remaining notes are on the crystal's structure and ground state.", "Its volume ends 6% smaller than in the measured structure from which it began. The calculation leaves out thermal and zero-point expansion.", "The magnetic order is undecided, since the lowest states are too close to rank with confidence."]}, "run_times": {"this_property": ["r²SCAN+rVV10 single point with band energies, 4 runs (47 atoms, 80 k-points, spin-polarised): from 64 s (bands at 58 k-points) to 3.3 min (bands at 320 k-points) on 16 vCPUs (AMD EPYC), summing to 9.0 min.", "BoltzTraP2, band interpolation and Boltzmann transport (47 atoms, 4 bands, 204 irreducible k-points): 4 s on 4 vCPUs (Intel Xeon).", "Together these used 2.4 vCPU-hours."]}}